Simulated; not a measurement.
{"formula": "CoTa2O6", "space_group": "P4_2/mnm", "property": "the electronic and static permittivities, Born charges and optical vibrations at Γ", "method": {"name": "the dielectric response, starting from the crystal as relaxed in B3LYP", "program": "our DFT code", "as_run": ["Our DFT code calculated the response to a field and the vibrations at Γ by perturbation theory in B3LYP, for the relaxed crystal, in its magnetic order and averaged over that order's domains. The force constants come from a coarser k-mesh than usual, on which soft polar vibrations come out too soft."], "in_general": "Perturbation theory gives the electronic permittivity and, except in most magnets, the Born charges. Where it can't take the ground state's functional, another stands in. Harmonic vibrations give the ions' part. Against measurements, r²SCAN's electronic permittivity was typically 5% off (HSE06's 2%), at worst 31% high or 66% low, and the top frequency 3%. Across 120 crystals, r²SCAN's static permittivity was typically 4% off below 20, and 21% above. Our DFT code gives the electrons' response and force constants. A repeat uses VASP. Our own scripts take slopes where runs give only forces or Berry phases, impose symmetry and sum rules, find the modes, and apply Gonze and Lee's formulas."}, "notes": ["Our DFT code calculated the response to a field and the vibrations at Γ by perturbation theory in B3LYP, for the relaxed crystal, in its magnetic order and averaged over that order's domains. The force constants come from a coarser k-mesh than usual, on which soft polar vibrations come out too soft."], "caution": "Some of these results are doubtful; see the notes after them.", "values": {"electronic_permittivity": null, "static_permittivity": null, "refractive_index": null, "birefringence": null, "lowest_optical_vibration_at_Γ_in_cm⁻¹": null, "highest_vibration_at_Γ_without_the_longitudinal_shift_in_cm⁻¹": null, "highest_vibration_at_Γ_with_the_longitudinal_shift_in_cm⁻¹": null}, "structure": {"cell": {"a": 4.786, "c": 9.223}, "sites": [["Co", "2a", 0, 0, 0], ["Ta", "4e", 0, 0, 0.3307], ["O", "4f", 0.3129, 0.3129, 0], ["O", "8j", 0.2951, 0.2951, 0.322]], "relaxed_in": "B3LYP", "starting_structure": "a measured one from the Crystallography Open Database"}, "notes_on_the_results": {"notes": ["This tool's values are printed only as calculated, and are too unsure to count as results. The response to a field didn't converge with the k-points of our usual mesh, and a run on a finer one gave no result.", "Electronic permittivity ε∞, with the ions held: 4.72 in the plane of a and b and 5.13 along c, with a mean of 4.85. Well below the gap and above the vibrations, the mean gives a refractive index of 2.203, and the birefringence is 0.092, with the higher index for a field along c.", "Born charges in e, as means over directions: Co +2.40 (principal values +1.97, +2.35 and +2.89), Ta +7.28 (principal values +6.21, +7.81 and +7.82), O1 −2.70 (principal values −3.92, −2.93 and −1.25), O2 −2.89 (principal values −5.21, −2.14 and −1.32).", "Static permittivity, with the ions free and the cell held: 32.6 in the plane of a and b and 31.9 along c, with a mean of 32.4. Of the 27.5 that the ions add to the mean, 14.0 comes from the vibration at 213 cm⁻¹ (kinetic energy 58% O, 32% Ta and 10% Co) and 8.68 from that at 271 cm⁻¹ (81% O and 14% Ta). The lowest vibration that adds 0.1 or more is at 126 cm⁻¹ (69% Co and 28% Ta), and adds 0.10. The polar vibrations' mean frequency, weighted by what each adds and taken over inverse squares, is 239 cm⁻¹.", "Optical vibrations at Γ, without the longitudinal shift, run from 29 to 881 cm⁻¹, and number 51. The lowest one's kinetic energy is 99% Ta, and the highest one's 98% O. With the field that a long polar wave brings, the polar vibrations reach 868 cm⁻¹ at most, so the highest frequency is still the 881 of one that isn't polar."], "on_the_method": {"caveats": ["This tool's values are printed only as calculated, and are too unsure to count as results."]}}, "run_times": {"this_calculation": ["Our DFT code, B3LYP DFPT Γ-point phonons with their ground state (36 atoms, 8 k-points, spin-polarised): 2.5 h on 32 vCPUs (Intel Xeon).", "Our DFT code, B3LYP single point (36 atoms, 12 k-points, spin-polarised): 99 s on 16 vCPUs (Intel Xeon).", "Our DFT code, B3LYP DFPT permittivity and Born charges with their ground state (36 atoms, 12 k-points, spin-polarised): 21 min on 32 vCPUs (AMD EPYC).", "Our DFT code, B3LYP DFPT permittivity and Born charges with their ground state, unfinished (36 atoms, 54 k-points, spin-polarised): 10 h on 32 vCPUs (AMD EPYC).", "Together these used 413 vCPU-hours."]}}